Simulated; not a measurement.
{"formula": "Sr2ScCrAsO3", "space_group": "P4/nmm", "property": "phonon spectrum", "method": {"name": "harmonic phonons by finite displacements in r²SCAN", "program": "Our DFT code for the forces and phonopy 4.13 for the interpolation, with our own scripts for the force constants and sums", "known_error": "In our tests of r²SCAN, 11 of 136 crystals with a measured structure had an imaginary mode, and in 7 crystals whose lowest mode was at 20i to 73i cm⁻¹, VASP's lay within 9 cm⁻¹ of it."}, "notes": ["The force constants are from frozen waves at 8 distinct wavevectors, on a superlattice that is at least 11 Å across. The softest waves were calculated again with more k-points.", "The electrons are smeared by 0.15 eV, which weakens any anomaly that comes from the Fermi surface.", "The zone's boundary is listed only where a wave doubles the cell.", "The k-points can move a metal's low modes far: in our tests a denser mesh raised one by half in one metal, and made a large imaginary one real in another.", "The dispersion's lines are in the reciprocal axes of the conventional cell, and run from Γ up to the wave that doubles the primitive cell. A point with * is interpolated, which is least sure for the lowest branches, and can make a real mode imaginary.", "A negative frequency is an imaginary one.", "The remaining notes are on the crystal's structure and ground state.", "Without a U, r²SCAN can turn an insulating oxide or halide with moments into a metal.", "r²SCAN can give a metal moments that are too large, or that the real one lacks, and can choose the wrong order."], "caution": "Some of these results are doubtful; see the notes after them.", "values": {"has_imaginary_modes": true, "most_imaginary_frequency_cm-1": -54, "most_imaginary_at": "M", "highest_frequency_cm-1": 726, "optical_frequencies_at_gamma_cm-1": [57, 57, 59, 59, 78, 78, 80, 83, 83, 113, 121, 121, 135, 135, 165, 165, 174, 177, 182, 204, 219, 219, 220, 222, 222, 224, 236, 236, 237, 237, 245, 245, 265, 322, 322, 322, 322, 401, 446, 545, 545, 545, 545, 623, 654], "frequencies_at_zone_boundary_cm-1": {"M": [-54, -54, 56, 56, 89, 89, 99, 99, 113, 113, 123, 123, 131, 131, 144, 144, 146, 146, 148, 148, 153, 153, 157, 157, 183, 183, 227, 227, 242, 242, 259, 259, 292, 292, 311, 311, 410, 410, 413, 413, 457, 457, 514, 514, 565, 565, 723, 723], "A": [-53, -53, 56, 56, 90, 90, 102, 102, 110, 110, 122, 122, 132, 132, 138, 138, 144, 144, 153, 153, 156, 156, 157, 157, 182, 182, 227, 227, 242, 242, 259, 259, 292, 292, 311, 311, 411, 411, 413, 413, 457, 457, 514, 514, 565, 565, 723, 723], "Z": [34, 34, 34, 34, 44, 56, 67, 67, 71, 71, 93, 93, 117, 117, 136, 136, 137, 139, 165, 165, 180, 181, 208, 220, 220, 220, 221, 221, 223, 236, 236, 237, 237, 245, 245, 266, 321, 321, 322, 322, 397, 446, 545, 545, 545, 545, 619, 654], "R": [71, 71, 80, 80, 93, 93, 99, 99, 109, 109, 118, 118, 123, 123, 133, 133, 148, 148, 156, 156, 194, 194, 201, 201, 206, 206, 237, 237, 253, 253, 258, 258, 309, 309, 328, 328, 332, 332, 333, 333, 463, 463, 531, 531, 572, 572, 676, 676], "X": [79, 79, 80, 80, 82, 82, 99, 99, 109, 109, 120, 120, 123, 123, 134, 134, 148, 148, 156, 156, 194, 194, 202, 202, 205, 205, 237, 237, 253, 253, 258, 258, 309, 309, 328, 328, 332, 332, 333, 333, 463, 463, 531, 531, 572, 572, 676, 676]}, "dispersion_cm-1": {"(ζ, 0, 0)": {"ζ = 0": [0, 0, 0, 57, 57, 59, 59, 78, 78, 80, 83, 83, 113, 121, 121, 135, 135, 165, 165, 174, 177, 182, 204, 219, 219, 220, 222, 222, 224, 236, 236, 237, 237, 245, 245, 265, 321, 321, 322, 322, 401, 446, 545, 545, 545, 545, 623, 654], "ζ = 1/4*": [58, 64, 66, 67, 77, 78, 86, 95, 101, 108, 110, 113, 121, 121, 127, 141, 144, 145, 159, 166, 184, 189, 194, 201, 208, 225, 232, 239, 243, 245, 250, 263, 266, 267, 276, 289, 331, 332, 376, 390, 393, 400, 539, 542, 555, 600, 640, 653], "ζ = 1/2": [79, 79, 80, 80, 82, 82, 99, 99, 109, 109, 120, 120, 123, 123, 134, 134, 148, 148, 156, 156, 194, 194, 202, 202, 205, 205, 237, 237, 253, 253, 258, 258, 309, 309, 328, 328, 332, 332, 333, 333, 463, 463, 531, 531, 572, 572, 676, 676]}, "(ζ, ζ, 0)": {"ζ = 0": [0, 0, 0, 57, 57, 59, 59, 78, 78, 80, 83, 83, 113, 121, 121, 135, 135, 165, 165, 174, 177, 182, 204, 219, 219, 220, 222, 222, 224, 236, 236, 237, 237, 245, 245, 265, 321, 321, 322, 322, 401, 446, 545, 545, 545, 545, 623, 654], "ζ = 1/4": [39, 64, 66, 74, 78, 83, 84, 88, 98, 103, 105, 119, 122, 127, 134, 136, 138, 141, 152, 168, 169, 170, 205, 217, 226, 229, 230, 232, 235, 237, 240, 259, 269, 282, 318, 321, 351, 354, 355, 356, 427, 437, 529, 529, 555, 596, 692, 700], "ζ = 1/2": [-54, -54, 56, 56, 89, 89, 99, 99, 113, 113, 123, 123, 131, 131, 144, 144, 146, 146, 148, 148, 153, 153, 157, 157, 183, 183, 227, 227, 242, 242, 259, 259, 292, 292, 311, 311, 410, 410, 413, 413, 457, 457, 514, 514, 565, 565, 723, 723]}, "(0, 0, ζ)": {"ζ = 0": [0, 0, 0, 57, 57, 59, 59, 78, 78, 80, 83, 83, 113, 121, 121, 135, 135, 165, 165, 174, 177, 182, 204, 219, 219, 220, 222, 222, 224, 236, 236, 237, 237, 245, 245, 265, 321, 321, 322, 322, 401, 446, 545, 545, 545, 545, 623, 654], "ζ = 1/4*": [17, 17, 25, 48, 48, 64, 64, 70, 73, 73, 89, 89, 119, 119, 121, 136, 136, 159, 165, 165, 180, 181, 206, 219, 219, 220, 221, 221, 223, 236, 236, 237, 237, 245, 245, 265, 321, 321, 322, 322, 399, 446, 545, 545, 545, 545, 621, 654], "ζ = 1/2": [34, 34, 34, 34, 44, 56, 67, 67, 71, 71, 93, 93, 117, 117, 136, 136, 137, 139, 165, 165, 180, 181, 208, 220, 220, 220, 221, 221, 223, 236, 236, 237, 237, 245, 245, 266, 321, 321, 322, 322, 397, 446, 545, 545, 545, 545, 619, 654]}}, "density_of_states": {"bin_width_cm-1": 40, "percent_of_modes": [1, 9, 16, 15, 8, 12, 9, 5, 6, 4, 2, 2, 1, 5, 3, 1, 2, 2, 1], "percent_imaginary": 0.4}, "mean_frequency_cm-1": null, "zero_point_energy_meV_per_atom": null, "vibrational_entropy_J_per_K_mol_atoms": null, "isochoric_heat_capacity_J_per_K_mol_atoms": null}, "structure": {"origin_choice": 2, "cell": {"a": 4.063, "c": 16.152}, "sites": [["Sr", "2c", 0.25, 0.25, 0.1967], ["Sr", "2c", 0.25, 0.25, 0.4162], ["Sc", "2c", 0.25, 0.25, 0.6873], ["Cr", "2a", 0.75, 0.25, 0], ["As", "2c", 0.25, 0.25, 0.9049], ["O", "2c", 0.25, 0.25, 0.565], ["O", "4f", 0.75, 0.25, 0.2927]], "relaxed_in": "r²SCAN", "starting_structure": "a calculated one from the Open Quantum Materials Database"}, "ground_state": {"method": "r²SCAN", "program": "our DFT code", "energy_above_hull_meV_per_atom": 0, "magnetic_order": "antiferromagnetic"}, "notes_on_the_results": {"notes": ["There are imaginary modes at 2 of the 8 wavevectors that were calculated. The lowest calculated mode is 54i cm⁻¹ at M. It has 62% of its kinetic energy on O and 37% on Sr, and moves the atoms mostly perpendicular to c. O moves furthest. So in r²SCAN the crystal would distort at 0 K, but that functional can invent such a mode in a magnetic metal. In our test it gave a stable ferromagnet (hcp Co) a mode of about 250i cm⁻¹ in two codes, where PBEsol has a real one at 266 cm⁻¹.", "The sums over the modes don't count as values, since they need every mode to be real. With every imaginary mode, which is 0.4% of all, taken as a real one of the same size, the sums over the zone give a mean frequency of 246 cm⁻¹, a zero-point energy of 45.8 meV per atom, and at 298 K an entropy of 28.1 and a heat capacity of 21.6 J/(K·mol of atoms). The lowest gap in the spectrum runs from 472 to 514 cm⁻¹.", "The forces are those of its calculated antiferromagnetic order at 0 K."]}, "run_times": {"this_property": ["Our DFT code, r²SCAN single point, 81 runs (spin-polarised): from 43 s (16 atoms, 512 k-points) to 17 min (64 atoms, 128 k-points) on 16 vCPUs, summing to 8.2 h.", "phonopy, phonon spectrum and thermal properties from given force constants (16 atoms): 1 s on 4 vCPUs (AMD EPYC).", "phonopy, phonon density of states from given force constants (16 atoms): 2 s on 4 vCPUs (AMD EPYC).", "phonopy, phonon dispersion from given force constants (16 atoms): 2 s on 4 vCPUs (AMD EPYC).", "Together these used 130 vCPU-hours."]}}